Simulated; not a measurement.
{"formula": "InGa2As3", "space_group": "Cc", "property": "Seebeck coefficient against doping and temperature", "of": {"carriers": "holes"}, "method": {"name": "Boltzmann equation at a constant relaxation time, on HSE06's bands with spin–orbit coupling, as our own script fitted them to its levels and r²SCAN's", "program": "The DFT code and BoltzTraP2 26.3.1", "known_error": "In our tests on 16 doped crystals with gaps under 1 eV in r²SCAN, it missed 66 measured coefficients by 20 μV/K in the median, and nine in ten by under 70."}, "notes": ["BoltzTraP2 interpolated the bands from 355 k-points that symmetry leaves distinct, and misses further points near the edges by about 1 meV.", "Each mass is that of one parabolic band with as many holes and the same conductivity or Seebeck coefficient.", "The values without an axis are for grains of all orientations side by side. In so low a symmetry the axes are the conductivity's principal ones, which are found anew at each doping and temperature.", "While one sign of carrier conducts, the coefficient depends on how the relaxation time changes with energy, and not on its length. The second set of values has scattering in proportion to the density of states, which in doped crystals missed measurements by more, nearly always falling short, and sometimes had the wrong sign.", "Doping only moves the Fermi level in the static crystal's bands, which is crude at 10²¹ per cm³. Phonon drag and polarons are left out, and whether the crystal can be so doped or so heated isn't calculated."], "caution": "Some of these results are doubtful; see the notes after them.", "structure": {"cell": {"a": 7.085, "b": 12.295, "c": 7.073, "beta": 109.27}, "sites": [["In", "4a", 0, 0.086, 0], ["Ga", "4a", 0.0003, 0.417, -0.0001], ["Ga", "4a", 0.4992, 0.246, -0.0006], ["As", "4a", 0.364, 0.4071, 0.1102], ["As", "4a", 0.3675, 0.2399, 0.6302], ["As", "4a", 0.3918, 0.0817, 0.1321]], "relaxed_in": "r²SCAN+rVV10", "starting_structure": "a calculated one from the Alexandria database"}, "values": {"net_doping_per_cm3": [1e+18, 1e+19, 1e+20, 1e+21], "seebeck_coefficient_microvolt_per_K": {"300 K": [432, 241, 96, 38], "600 K": [544, 348, 175, 72], "900 K": [605, 420, 236, 101]}, "seebeck_coefficient_with_scattering_by_density_of_states_microvolt_per_K": {"300 K": [361, 178, 48, 17], "600 K": [464, 270, 104, 33], "900 K": [184, 328, 153, 50]}, "seebeck_coefficient_by_axis_microvolt_per_K": {"best conducting": {"300 K": [426, 237, 95, 38], "600 K": [541, 346, 174, 73], "900 K": [603, 417, 233, 103]}, "second": {"300 K": [436, 244, 96, 38], "600 K": [544, 348, 174, 73], "900 K": [609, 424, 240, 102]}, "third": {"300 K": [434, 243, 98, 38], "600 K": [546, 351, 178, 72], "900 K": [604, 419, 235, 99]}}, "conductivity_over_relaxation_time_1e18_per_ohm_m_s": {"300 K": [0.068, 0.67, 6.1, 52], "600 K": [0.062, 0.62, 5.8, 52], "900 K": [0.059, 0.58, 5.6, 51]}, "conductivity_over_relaxation_time_by_axis_1e18_per_ohm_m_s": {"best conducting": {"300 K": [0.075, 0.73, 6.4, 54], "600 K": [0.066, 0.65, 6.1, 53], "900 K": [0.062, 0.61, 5.9, 52]}, "second": {"300 K": [0.065, 0.65, 5.9, 52], "600 K": [0.06, 0.6, 5.7, 52], "900 K": [0.057, 0.56, 5.5, 51]}, "third": {"300 K": [0.064, 0.64, 5.8, 50], "600 K": [0.059, 0.59, 5.7, 50], "900 K": [0.057, 0.56, 5.5, 49]}}, "undoped_seebeck_coefficient_microvolt_per_K": {"600 K": -576, "900 K": -371}, "undoped_seebeck_coefficient_with_scattering_by_density_of_states_microvolt_per_K": {"600 K": -749, "900 K": -488}, "undoped_seebeck_coefficient_by_axis_microvolt_per_K": {"best conducting": {"600 K": -563, "900 K": -364}, "second": {"600 K": -585, "900 K": -376}, "third": {"600 K": -581, "900 K": -375}}, "undoped_conductivity_over_relaxation_time_1e18_per_ohm_m_s": {"600 K": 0.00042, "900 K": 0.015}, "undoped_conductivity_over_relaxation_time_by_axis_1e18_per_ohm_m_s": {"best conducting": {"600 K": 0.00043, "900 K": 0.015}, "second": {"600 K": 0.00042, "900 K": 0.015}, "third": {"600 K": 0.00042, "900 K": 0.015}}, "undoped_carriers_of_each_sign_per_cm3": {"600 K": 850000000000000.0, "900 K": 3.4e+16}, "fermi_level_below_the_valence_band_top_eV": {"300 K": [-0.06, 0.01, 0.12, 0.39], "600 K": [-0.18, -0.06, 0.09, 0.38], "900 K": [-0.34, -0.16, 0.04, 0.36]}, "conductivity_mass_in_electron_masses": {"300 K": [0.41, 0.42, 0.46, 0.55], "600 K": [0.45, 0.46, 0.48, 0.55], "900 K": [0.49, 0.49, 0.5, 0.55]}, "seebeck_mass_in_electron_masses": {"300 K": [0.62, 0.63, 0.74, 1.3], "600 K": [0.74, 0.75, 0.83, 1.2], "900 K": [0.87, 0.87, 0.93, 1.2]}, "highest_power_factor_over_relaxation_time_1e10_W_per_m_K2_s": {"300 K": 7.5, "600 K": 27, "900 K": 52}, "doping_at_that_power_factor_per_cm3": {"300 K": 1e+21, "600 K": 1e+21, "900 K": 1e+21}, "seebeck_coefficient_at_that_power_factor_microvolt_per_K": {"300 K": 38, "600 K": 72, "900 K": 101}, "with_a_coefficient_of_at_least_100_microvolt_per_K": {"highest_power_factor_over_relaxation_time_1e10_W_per_m_K2_s": {"300 K": 5.6, "600 K": 24}, "doping_at_that_power_factor_per_cm3": {"300 K": 9e+19, "600 K": 4e+20}, "seebeck_coefficient_at_that_power_factor_microvolt_per_K": {"300 K": 101, "600 K": 100}}, "gap_of_these_bands_eV": 0.91}, "ground_state": {"method": "r²SCAN+rVV10", "program": "dft", "energy_above_hull_meV_per_atom": 11, "magnetic_order": "none"}, "notes_on_the_results": {"notes": ["The bands are r²SCAN's, corrected by a fit to HSE06's own levels at 38 k-points. Near the edges the fit misses a point that is left out of it by about 4 meV, on average.", "The bands have a gap of 0.91 eV, against a gap of 0.56 eV in r²SCAN with spin–orbit coupling. HSE06 was made self-consistent on a thin k-mesh, which can widen a narrow gap by about 0.05 eV.", "Within 0.3 eV of their top, the valence bands have maxima at Γ (one valley, shared by 2 bands).", "The undoped crystal's own electrons and holes change the coefficient by 10 μV/K or more up to 10¹⁸ per cm³ at 900 K, and the second set's often at heavier doping and lower temperature too. Those values hang on the gap, and on giving electrons and holes the same relaxation time.", "The undoped values hang on the gap, and the coefficient above all on the assumption that electrons and holes have the same relaxation time. At 600 and 900 K they hold only for a perfect crystal, since a real one's defects can outnumber so few carriers. At 600 K the coefficient can be tens of μV/K off, since the sums count no state over 18 kT from the Fermi level. At 300 K the gap is too wide for the sums to give them.", "The highest power factor is sought among the dopings of 10¹⁷ to 10²¹ per cm³ that give the coefficient the carriers' own sign, and leave the Fermi level within 0.5 eV of the gap. At 300, 600 and 900 K it is still rising at one of those limits. At 300 and 600 K its coefficient is under 100 μV/K in size, so the carriers' own conduction of heat would leave a poor thermoelectric.", "The remaining notes are on the crystal's structure and ground state.", "At its size, the gap in r²SCAN+rVV10 is typically 20 to 40% too narrow, by our tests, and can be under half the real one."]}, "run_times": {"this_property": ["r²SCAN single point, 2 runs (12 atoms): 11 s (36 k-points) and 29 s (135 k-points) on 4 vCPUs (AMD EPYC).", "r²SCAN single point with band energies (12 atoms, 100 k-points, bands at 150 k-points): 32 s on 16 vCPUs (AMD EPYC).", "r²SCAN single point with band energies (12 atoms, 100 k-points, bands at 5 k-points): 25 s on 4 vCPUs (AMD EPYC).", "r²SCAN+SOC single point with band energies, 8 runs (12 atoms, 4×4×4 k-mesh): from 31 s (bands at 8 k-points) to 1.8 min (bands at 63 k-points) on 16 vCPUs (AMD EPYC), summing to 9.5 min.", "Gaussian-process model of a hybrid's correction to the bands, 3 runs: 1 s each on 4 vCPUs (AMD EPYC), summing to 3 s.", "HSE06+SOC single point with band energies, 3 runs (12 atoms, 18 k-points, light settings): from 2.4 min (bands at 9 k-points) to 4.5 min (bands at 12 k-points) on 32 vCPUs (AMD EPYC), summing to 9.9 min.", "BoltzTraP2, band interpolation and Boltzmann transport (12 atoms, 12 bands, 355 irreducible k-points): 15 s on 4 vCPUs (AMD EPYC).", "BoltzTraP2, band interpolation and search for valleys (12 atoms, 12 bands, 355 irreducible k-points): 11 s on 4 vCPUs (AMD EPYC).", "Together these used 8.1 vCPU-hours."]}}